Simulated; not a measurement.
{"formula": "V3Ru3Ir2", "space_group": "Pmmm", "property": "orbital make-up of the electronic states", "method": {"name": "r²SCAN, with Löwdin's projections of the states", "program": "our DFT code", "known_error": "In our tests on 61 crystals, our DFT code and VASP agreed within 0.05 eV on a centre and 1 point on a share nine times in ten, but another choice of orbitals often changes a share by 10 to 60% of itself, and typically moves a centre by 0.1 eV, or by 0.3 for an early metal's d and 0.7 for a metal's p."}, "notes": ["Our DFT code projects the states on free atoms' orbitals, made orthogonal by Löwdin's method, and our own script averages over energy, so counts and shares are approximate.", "A shell's centre is the mean energy of the middle 80% of its filled states, over all its element's atoms, and its marks are the means around their 10% and 90% points. Its count includes its share of the bonds, so a formally empty shell has one too.", "Energies are from the Fermi level, and states are counted down to −12 eV, or −17 for V 3d. A shell may have gaps between its marks, so its centre is a mean and needn't be a level. Weight in a distant band can pull a mark far out, and the centre too.", "Densities of states are of both spins, and are converged to about 5%, except beside narrow peaks and in dips. Those at the Fermi level are averaged over about 0.1 eV, so beside a steep edge they take in its tail.", "The rest of the states lies in shells that aren't named, such as most elements' outer s, or in no orbital, as between the atoms. Most metals' empty p shells aren't projected on, so their neighbours' counts and shares take in part of that weight.", "These states are calculated without spin–orbit coupling, which would split Ir 5d."], "caution": "The crystal's structure or ground state is in some doubt; see the notes after the results.", "structure": {"cell": {"a": 3.656, "b": 3.814, "c": 7.817}, "sites": [["V", "1a", 0, 0, 0], ["V", "2r", 0, 0.5, 0.2656], ["Ru", "1c", 0, 0, 0.5], ["Ru", "1f", 0.5, 0.5, 0], ["Ru", "1h", 0.5, 0.5, 0.5], ["Ir", "2s", 0.5, 0, 0.2503]], "relaxed_in": "r²SCAN", "starting_structure": "a calculated one from the Alexandria database"}, "values": {"filled_shells": {"V 3d": {"electrons_per_atom": 3.8, "centre_eV": -2.21, "lower_mark_eV": -5.0, "upper_mark_eV": -0.4}, "Ru 4d": {"electrons_per_atom": 7.3, "centre_eV": -2.97, "lower_mark_eV": -5.5, "upper_mark_eV": -0.7}, "Ir 5d": {"electrons_per_atom": 7.9, "centre_eV": -3.53, "lower_mark_eV": -5.4, "upper_mark_eV": -1.1}}, "states_at_the_fermi_level_per_eV_per_atom": 0.89, "mean_states_per_eV_per_atom_in_ranges_from_the_fermi_level": {"−1.5 to 0 eV": 1.1, "−0.3 to 0 eV": 1.0, "0 to 0.3 eV": 0.86, "0 to 1.5 eV": 1.05}, "shares_at_the_fermi_level_percent": {"V 3d": 41, "Ru 4d": 33, "Ir 5d": 16, "the rest": 10}, "states_at_the_fermi_level_per_eV_per_atom_of_its_element": {"V 3d": 0.97, "Ru 4d": 0.79, "Ir 5d": 0.57}}, "ground_state": {"method": "r²SCAN", "program": "our DFT code", "energy_above_hull_meV_per_atom": 76, "magnetic_order": "antiferromagnetic", "kind_of_order_is_decided_in_this_method": false}, "notes_on_the_results": {"notes": ["Within 1.5 eV of the Fermi level the density of states, per eV and atom and averaged over about 0.1 eV, is highest (1.40) at the upper end of that range. Within 1.5 eV of the Fermi level it is lowest (0.79) at +0.60 eV.", "The remaining notes are on the crystal's structure and ground state.", "The magnetic order is undecided, since the lowest states are too close to rank with confidence. DFT often gives a metal weak moments that the real one lacks, so this one's may not be real."]}, "run_times": {"this_property": ["Our DFT code, r²SCAN single point with density of states (16 atoms, 245 k-points, 1,521-point k-mesh for the density of states, spin-polarised): 1.7 min on 16 vCPUs (Intel Xeon)."]}}